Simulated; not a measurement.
{"formula": "NaTlHgS2", "space_group": "C2/m", "property": "effective masses", "method": {"name": "r²SCAN+rVV10 without spin–orbit coupling or phonons, as the bare bands' conductivity masses, averaged over each edge's carriers at 300 K", "program": "The DFT code and BoltzTraP2 26.3.1", "known_error": "In our tests against HSE06 with spin–orbit coupling, r²SCAN's mean masses were 8% off for the electrons of 12 semiconductors and 13% off for the holes of nine, which were mostly too light."}, "notes": ["A carrier's mass is the harmonic mean over directions.", "The distance to the next band is the least at one k-point, among the states within 0.1 eV of the edge.", "Spin–orbit coupling on its heavy atoms can change the masses markedly.", "Coordinates of k are in the reciprocal axes of the conventional cell.", "The remaining notes are on the crystal's structure and ground state.", "Without spin–orbit coupling, a narrow gap in r²SCAN+rVV10 of a compound of Sb, Te, Hg or Tl can be too wide as well as too narrow."], "structure": {"cell": {"a": 16.044, "b": 4.219, "c": 8.019, "beta": 103.3}, "sites": [["Na", "4i", 0.1535, 0, 0.0487], ["Tl", "4i", 0.2208, 0, 0.6414], ["Hg", "4i", 0.503, 0, 0.7106], ["S", "4i", 0.0822, 0, 0.3286], ["S", "4i", 0.3418, 0, 0.1642]], "relaxed_in": "r²SCAN+rVV10", "starting_structure": "a calculated one from the Alexandria database"}, "values": {"electron_mass_mₑ": 0.34, "electron_masses_by_direction_mₑ": {"along b": 0.2, "normal to the bc plane": 0.36, "along c": 1.2}, "electron_density_of_states_mass_mₑ": 0.66, "effective_density_of_conduction_states_at_300_K_per_cm3": 1.3e+19, "conduction_bottom_at": "near k = (0.53, 0, −0.03)", "distance_to_the_next_conduction_band_eV": 0.69, "hole_mass_mₑ": 0.8, "hole_masses_by_direction_mₑ": {"along b": 0.46, "at 3° from a": 0.66, "at 3° from the normal to the ab plane": 14}, "hole_density_of_states_mass_mₑ": 2.8, "effective_density_of_valence_states_at_300_K_per_cm3": 1.2e+20, "valence_top_at": "near k = (0, 0.15, 0)", "distance_to_the_next_valence_band_eV": 0.33}, "ground_state": {"method": "r²SCAN+rVV10", "program": "dft", "energy_above_hull_meV_per_atom": 67, "magnetic_order": "none"}, "run_times": {"this_property": ["r²SCAN+rVV10 single point with band energies, 6 runs (10 atoms, 36 k-points): from 5 s (bands at 134 k-points) to 14 s (bands at 320 k-points) on 16 vCPUs (Intel Xeon), summing to 56 s.", "r²SCAN+rVV10 single point with band energies (10 atoms, 36 k-points, bands at 2 k-points): 6 s on 4 vCPUs (Intel Xeon).", "BoltzTraP2, band interpolation and Boltzmann transport (10 atoms, 3 bands, 681 irreducible k-points): 25 s on 4 vCPUs (Intel Xeon).", "Together these used 17 vCPU-minutes."]}}